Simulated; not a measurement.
{"formula": "Cs2GeS4", "space_group": "C2/m", "property": "electronic permittivity and Born charges", "method": {"name": "HSE06 perturbation theory, with the ions held, on the structure from r²SCAN+rVV10", "program": "dft", "known_error": "In our tests of HSE06 on 19 crystals without moments, the electronic permittivity was typically 2% from the measured one, and at worst 35% too low."}, "notes": ["Those differ slightly, which adds to the error of any difference between the runs, and can by itself fail a check.", "The indices and the reflectance, at normal incidence, hold well below the gap and above the vibrations, and the polarisability is by Clausius and Mossotti's relation. A single permittivity is a mean over directions, and the single index and the reflectance follow from the mean electronic permittivity. The principal indices are listed lowest first, and the birefringence is their spread.", "Tensors have x along a and y in the plane of a and b, and a Born tensor is that of the atom at its site's listed position, with a row for each direction of the field. An element's sites are numbered in the structure's order.", "The structure's stability wasn't tested in HSE06.", "The remaining notes are on the crystal's structure and ground state.", "The gap in r²SCAN+rVV10 is typically 20 to 30% too narrow, by our tests."], "caution": "Some of these results are doubtful; see the notes after them.", "values": {"electronic_permittivity": 3.58, "refractive_index": 1.89, "principal_refractive_indices": [1.824, 1.863, 1.987], "birefringence": 0.163, "reflectance_below_the_gap": 0.095, "electronic_polarisability_Å3_per_formula_unit": 24.5, "electronic_permittivity_tensor": [[3.81, 0, 0.22], [0, 3.33, 0], [0.22, 0, 3.61]], "born_charges_e": [{"site": "Cs1", "mean": 1.36, "tensor": [[1.16, 0, 0.22], [0, 1.39, 0], [0.14, 0, 1.54]]}, {"site": "Cs2", "mean": 1.35, "tensor": [[1.54, 0, -0.21], [0, 1.26, 0], [-0.15, 0, 1.24]]}, {"site": "Ge", "mean": 2.32, "tensor": [[2.49, 0, 0.28], [0, 1.82, 0], [-0.33, 0, 2.64]]}, {"site": "S1", "mean": -1.74, "tensor": [[-2.44, 0, -0.29], [0, -1.25, 0], [-0.41, 0, -1.52]]}, {"site": "S2", "mean": -1.59, "tensor": [[-1.57, 0, 0.21], [0, -1.18, 0], [0.62, 0, -2.03]]}, {"site": "S3", "mean": -0.85, "tensor": [[-0.59, -0.06, -0.11], [0.21, -1.02, -0.2], [0.07, -0.29, -0.94]]}]}, "structure": {"cell": {"a": 14.688, "b": 7.335, "c": 9.768, "beta": 122.42}, "sites": [["Cs", "4i", 0.0841, 0, 0.3493], ["Cs", "4i", 0.336, 0, 0.2122], ["Ge", "4i", 0.3427, 0, 0.7968], ["S", "4i", 0.1858, 0, 0.765], ["S", "4i", 0.3744, 0, 0.6067], ["S", "8j", 0.0795, 0.2559, 0.0306]], "relaxed_in": "r²SCAN+rVV10", "starting_structure": "a measured one from the Crystallography Open Database"}, "ground_state": {"method": "r²SCAN+rVV10", "program": "dft", "energy_above_hull_meV_per_atom": 0, "magnetic_order": "none"}, "notes_on_the_results": {"notes": ["The field's k-mesh was a little too coarse. So HSE06's response is corrected by two thirds of the change that r²SCAN shows from that mesh to a converged one, since HSE06's electronic permittivity changed by about that share in our tests. Uncorrected, the mean electronic permittivity is 3.55.", "The remaining notes are on the crystal's structure and ground state.", "Learned potentials relaxed some other structures of this formula and put them higher, and DFT didn't calculate them, so one may still be lower."]}, "run_times": {"this_property": ["HSE06 single point (14 atoms, 12 k-points): 14 s on 16 vCPUs (AMD EPYC).", "HSE06 DFPT permittivity and Born charges with their ground state (14 atoms, 12 k-points): 12 min on 32 vCPUs (AMD EPYC).", "r²SCAN DFPT permittivity and Born charges with their ground state (14 atoms, 12 k-points): 55 s on 16 vCPUs (AMD EPYC).", "r²SCAN DFPT permittivity and Born charges with their ground state (14 atoms, 36 k-points, further k-points of its own for the field's response): 20 s on 16 vCPUs (AMD EPYC).", "Together these used 6.6 vCPU-hours."]}}